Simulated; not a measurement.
{"formula": "Sc6Zn5Sn", "space_group": "Cmmm", "property": "orbital make-up of the electronic states", "method": {"name": "r²SCAN, with Löwdin's projections of the states", "program": "our DFT code", "known_error": "In our tests on 61 crystals, our DFT code and VASP agreed within 0.05 eV on a centre and 1 point on a share nine times in ten, but another choice of orbitals often changes a share by 10 to 60% of itself, and typically moves a centre by 0.1 eV, or by 0.3 for an early metal's d and 0.7 for a metal's p."}, "notes": ["Our DFT code projects the states on free atoms' orbitals, made orthogonal by Löwdin's method, and our own script averages over energy, so counts and shares are approximate.", "A shell's centre is the mean energy of the middle 80% of its filled states, over all its element's atoms, and its marks are the means around their 10% and 90% points. Its count includes its share of the bonds, so a formally empty shell has one too.", "In our tests against measurement (in arXiv:1505.05245 and arXiv:2007.11150), r²SCAN put the d states of Zn and Cd 1.6 to 3.2 eV too high.", "Energies are from the Fermi level, and states are counted down to −17 eV. A shell may have gaps between its marks, so its centre is a mean and needn't be a level. Weight in a distant band can pull a mark far out, and the centre too.", "Densities of states are of both spins, and are converged to about 5%, except beside narrow peaks and in dips. Those at the Fermi level are averaged over about 0.1 eV, so beside a steep edge they take in its tail.", "The rest of the states lies in shells that aren't named, such as most elements' outer s, or in no orbital, as between the atoms. Most metals' empty p shells aren't projected on, so their neighbours' counts and shares take in part of that weight.", "The d shell of Sc is wide enough to take in part of the neighbours' states, so its weight in the filled states and at the Fermi level can be too high.", "These states are calculated without spin–orbit coupling, which would split Sn 5p."], "values": {"filled_shells": {"Sc 3d": {"electrons_per_atom": 2.1, "centre_eV": -1.63, "lower_mark_eV": -4.9, "upper_mark_eV": -0.2}, "Zn 3d": {"electrons_per_atom": 9.9, "centre_eV": -7.29, "lower_mark_eV": -7.4, "upper_mark_eV": -7.1}, "Sn 5s": {"electrons_per_atom": 1.4, "centre_eV": -8.06, "lower_mark_eV": -9.0, "upper_mark_eV": -4.9}, "Sn 5p": {"electrons_per_atom": 3.6, "centre_eV": -2.79, "lower_mark_eV": -5.3, "upper_mark_eV": -1.2}}, "states_at_the_fermi_level_per_eV_per_atom": 0.77, "mean_states_per_eV_per_atom_in_ranges_from_the_fermi_level": {"−1.5 to 0 eV": 0.59, "−0.3 to 0 eV": 0.67, "0 to 0.3 eV": 0.67, "0 to 1.5 eV": 0.89}, "shares_at_the_fermi_level_percent": {"Sc 3d": 84, "Sn 5p": 1, "Zn 3d": 1, "the rest": 13}, "states_at_the_fermi_level_per_eV_per_atom_of_its_element": {"Sc 3d": 1.3, "Zn 3d": 0.023, "Sn 5s": 0.008, "Sn 5p": 0.13}}, "structure": {"cell": {"a": 4.759, "b": 14.321, "c": 6.74}, "sites": [["Sc", "4k", 0, 0, 0.2396], ["Sc", "8n", 0, 0.3288, 0.2421], ["Zn", "2b", 0.5, 0, 0], ["Zn", "4i", 0, 0.1644, 0], ["Zn", "4j", 0, 0.1733, 0.5], ["Sn", "2c", 0.5, 0, 0.5]], "relaxed_in": "r²SCAN", "starting_structure": "a calculated one from the Alexandria database"}, "ground_state": {"method": "r²SCAN", "program": "our DFT code", "energy_above_hull_meV_per_atom": 33, "magnetic_order": "none"}, "notes_on_the_results": {"notes": ["Within 1.5 eV of the Fermi level the density of states, per eV and atom and averaged over about 0.1 eV, is highest (1.44) at the upper end of that range. Within 1.5 eV of the Fermi level it is lowest (0.36) at +0.60 eV."]}, "run_times": {"this_property": ["Our DFT code, r²SCAN single point with density of states (12 atoms, 384 k-points, 2,250-point k-mesh for the density of states): 49 s on 16 vCPUs (AMD EPYC)."]}}